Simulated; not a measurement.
{"formula": "Co(SCN)2", "space_group": "C2/m", "property": "lattice thermal conductivity", "of": {"temperature_K": 300}, "method": {"name": "harmonic phonons by finite displacements in r²SCAN+rVV10", "program": "Our DFT code for the forces and phonopy 4.13 for the interpolation, with our own scripts for the force constants and sums", "known_error": "In our tests of r²SCAN, 11 of 136 crystals with a measured structure had an imaginary mode, and in 7 crystals whose lowest mode was at 20i to 73i cm⁻¹, VASP's lay within 9 cm⁻¹ of it."}, "notes": ["Wavevectors q are in the reciprocal axes of the conventional cell.", "The remaining notes are on the crystal's structure and ground state.", "Without a U, the gap in r²SCAN+rVV10 of a compound with moments on an open d shell can be several times too narrow.", "r²SCAN+rVV10 can choose the wrong magnetic order, or give one to a crystal that really has none."], "caution": "Some of these results are doubtful; see the notes after them.", "values": {"conductivity_W_per_m_K": null}, "structure": {"cell": {"a": 10.202, "b": 3.589, "c": 5.943, "beta": 105.62}, "sites": [["Co", "2a", 0, 0, 0], ["C", "4i", 0.2344, 0, 0.79], ["N", "4i", 0.1316, 0, 0.8404], ["S", "4i", 0.3847, 0, 0.7383]], "relaxed_in": "r²SCAN+rVV10", "starting_structure": "a measured one from the Crystallography Open Database"}, "ground_state": {"method": "r²SCAN+rVV10", "program": "our DFT code", "energy_above_hull_meV_per_atom": 360, "magnetic_order": "antiferromagnetic", "kind_of_order_is_decided_in_this_method": false}, "notes_on_the_results": {"notes": ["No conductivity was calculated, since the Boltzmann equation needs every phonon to be real.", "There are imaginary modes at 3 of the 6 wavevectors that were calculated. The lowest calculated mode is 98i cm⁻¹ at the zone-boundary point q = (1, 0, 0). It has 84% of its kinetic energy on S and 12% on C, and moves the atoms mostly along b. S moves furthest. So the crystal would distort at 0 K, unless zero-point motion prevents it. Heat can make such a structure stable, which harmonic phonons can't show.", "The remaining notes are on the crystal's structure and ground state.", "Its volume ends 10% smaller than in the measured structure from which it began. The calculation leaves out thermal and zero-point expansion.", "An atom of Co has a shortest bond of 1.84 Å, against 2.03 in the starting structure. So it may have ended in a lower spin state than the real crystal's, and then the structure, moments and gap aren't the real one's.", "The magnetic order is undecided, since the lowest states are too close to rank with confidence."]}, "run_times": {"this_property": ["Our DFT code, r²SCAN+rVV10 single point, 65 runs (spin-polarised): from 26 s (14 atoms, 280 k-points) to 1.8 min (28 atoms, 140 k-points) on 16 vCPUs (AMD EPYC), summing to 63 min.", "Our DFT code, PBEsol+U single point, 4 runs (14 atoms, spin-polarised): from 6 s (25 k-points, light settings) to 9 s (54 k-points) on 4 vCPUs (AMD EPYC), summing to 29 s.", "Our DFT code, PBEsol+U single point (14 atoms, 200 k-points, spin-polarised): 9 s on 16 vCPUs (AMD EPYC).", "Our DFT code, PBEsol+U search for the lowest filling of the orbitals, 2 runs (14 atoms, 15 k-points, spin-polarised, light settings): 4 to 11 s each on 4 vCPUs (AMD EPYC).", "Our DFT code, PBEsol+U relaxation, 3 runs (14 atoms, spin-polarised): from 10 s (108 k-points, 2 steps) to 19 s (108 k-points, 9 steps) on 16 vCPUs (AMD EPYC), summing to 45 s.", "Our DFT code, PBEsol+U single point with band energies, 3 runs (14 atoms, 200 k-points, spin-polarised): from 9 s (bands at 20 k-points) to 17 s (bands at 168 k-points) on 16 vCPUs (AMD EPYC), summing to 37 s.", "Our DFT code, PBEsol+U DFPT permittivity and Born charges with their ground state (14 atoms, 200 k-points, 800-point k-mesh for the field's response in a reduced basis, 1,536-point k-mesh for the sum of the electric susceptibility, spin-polarised): 12 min on 32 vCPUs (AMD EPYC).", "phonopy, phonon spectrum and thermal properties from given force constants (7 atoms): 4 s on 4 vCPUs (AMD EPYC).", "phonopy, phonon density of states from given force constants (7 atoms): 3 s on 4 vCPUs (AMD EPYC).", "Together these used 24 vCPU-hours."]}}